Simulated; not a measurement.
{"formula": "TeO2", "space_group": "Ima2", "property": "band gap", "method": {"name": "HSE06, without phonons or spin–orbit coupling, but for the values that name the coupling", "program": "dft", "known_error": "In our tests on 150 semiconductors to which it gave 1 to 4 eV, HSE06 missed the measured gap by 0.3 eV on average, and was up to about 1 eV too narrow in ionic ones."}, "notes": ["HSE06's band edges were sought on its k-mesh, at points where the ground state's bands lie at or near their edges, and where its own levels pointed to a narrower gap. So a place that symmetry doesn't fix is usually taken from those bands, and is only rough.", "The change that spin–orbit coupling makes to the gap is from HSE06 made self-consistent with it.", "In our tests on 16 gaps under 4 eV, HSE06 with the coupling was 0.2 eV narrower than measured on average, and it can be 1 eV narrower in an ionic crystal.", "Coordinates of k are in the reciprocal axes of the conventional cell."], "structure": {"cell": {"a": 6.885, "b": 13.096, "c": 4.502}, "sites": [["Te", "4b", 0.25, 0.127, 0], ["Te", "4b", 0.25, 0.6437, 0.2071], ["O", "4b", 0.25, 0.5146, 0.517], ["O", "4b", 0.25, 0.7048, 0.5908], ["O", "8c", 0.0556, 0.148, 0.7104]], "relaxed_in": "r²SCAN", "starting_structure": "a calculated one from the Alexandria database"}, "values": {"band_gap_eV": 3.93, "gap_type": "indirect", "valence_top_at": "near k = (0.33, 0.92, 0.43)", "conduction_bottom_at": "near k = (0.5, 0.44, 0.43)", "least_direct_gap_eV": 4.03, "least_direct_gap_at": "near k = (0.55, 0.31, 0.42)", "band_gap_with_spin_orbit_eV": 3.78, "least_direct_gap_with_spin_orbit_eV": 3.91}, "measured": ["Measured on TeO2 (amorphous): optical gap 3.79 eV (bulk glass).", "Measured on TeO2 (amorphous): optical gap 3.79 eV (UV optical absorption).", "Measured on TeO2 (alpha-TeO2 (paratellurite), P41212): smallest direct gap 3.79 eV (powder, diffuse reflectance spectroscopy)."], "ground_state": {"method": "r²SCAN", "program": "dft", "energy_above_hull_meV_per_atom": 34, "band_gap_eV": 3.22, "band_gap_with_spin_orbit_eV": 3.07, "magnetic_order": "none"}, "notes_on_the_results": {"notes": ["At their nearest, the two edges' k-points lie 0.23 Å⁻¹ apart.", "The remaining notes are on the crystal's structure and ground state.", "The crystal lies 34 meV per atom above another structure of this formula, a measured one (COD 1530871) in space group P4_32_12."]}, "run_times": {"this_property": ["HSE06 single point with band energies, 2 runs (12 atoms, 32 k-points): 21 s (bands at 7 k-points) and 24 s (bands at 5 k-points) on 16 vCPUs (AMD EPYC).", "HSE06+SOC single point with band energies (12 atoms, 32 k-points, bands at 5 k-points): 2.4 min on 16 vCPUs (AMD EPYC).", "Together these used 50 vCPU-minutes."]}}